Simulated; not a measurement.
{"formula": "YInS2", "space_group": "R3m", "property": "infrared spectrum", "method": {"name": "r²SCAN+rVV10, from the harmonic vibrations at Γ and the Born charges, with the response to a field in r²SCAN", "program": "dft", "known_error": "In our tests of r²SCAN on 200 measured infrared and Raman lines of 41 crystals, half of the frequencies were within 1.6% and nine in ten within 7%, soft ones worst, but no intensity was compared with a measurement."}, "notes": ["By symmetry, the optical modes are 3A1 + 3E, seen in both Raman and infrared spectra.", "Only a few kinds of bond are examined in naming a mode's motion, so it may also stretch others.", "The lines are at their harmonic, transverse frequencies. Stability away from Γ wasn't calculated. Intensities are areas, averaged over directions and for a mole of the formula as it's written. A relative one has the largest as 100. Brackets give the direction of the field that is absorbed. Only the main shares of the kinetic energy are given."], "caution": "The crystal's structure or ground state is in some doubt; see the notes after the results.", "structure": {"cell": {"a": 3.946, "c": 22.658}, "sites": [["Y", "3a", 0, 0, 0], ["In", "3a", 0, 0, 0.1708], ["S", "3a", 0, 0, 0.3986], ["S", "3a", 0, 0, 0.5976]], "relaxed_in": "r²SCAN+rVV10", "starting_structure": "a calculated one from the Alexandria database"}, "values": {"infrared_active_lines": 6, "strongest_line_cm-1": 192, "its_intensity_km_per_mol": 1183, "total_intensity_km_per_mol": 2523, "highest_polar_longitudinal_frequency_cm-1": 312, "lines": [{"frequency_cm-1": 40, "symmetry": "E (⊥ c)", "relative_intensity": 6, "raman_active": true, "kinetic_energy": "In 57%, Y 27%, S 16%"}, {"frequency_cm-1": 69, "symmetry": "A1 (∥ c)", "relative_intensity": 39, "raman_active": true, "kinetic_energy": "In 52%, S 41%"}, {"frequency_cm-1": 192, "symmetry": "E (⊥ c)", "relative_intensity": 100, "raman_active": true, "kinetic_energy": "S 69%, Y 31%", "motion": "stretches Y–S"}, {"frequency_cm-1": 214, "symmetry": "E (⊥ c)", "relative_intensity": 23, "raman_active": true, "kinetic_energy": "S 91%", "motion": "stretches Y–S"}, {"frequency_cm-1": 233, "symmetry": "A1 (∥ c)", "relative_intensity": 44, "raman_active": true, "kinetic_energy": "Y 58%, S 37%", "motion": "stretches Y–S"}, {"frequency_cm-1": 273, "symmetry": "A1 (∥ c)", "relative_intensity": 0, "raman_active": true, "kinetic_energy": "S 98%"}]}, "ground_state": {"method": "r²SCAN+rVV10", "program": "dft", "energy_above_hull_meV_per_atom": 84, "magnetic_order": "none"}, "notes_on_the_results": {"notes": ["The Born charges, as means over directions and each element's atoms, are 3.94 for Y, 2.40 for In and −3.17 for S. A line's dipole needn't follow from the mean Born charges, since their principal values run from 1.87 to 3.46 for In.", "The remaining notes are on the crystal's structure and ground state.", "Another structure of this formula, one built by analogy with a form of TlYS₂, in space group R-3m, lies 19 meV per atom below the crystal.", "At its size, the gap in r²SCAN+rVV10 is typically 20 to 40% too narrow, by our tests, and can be under half the real one."]}, "run_times": {"this_property": ["r²SCAN+rVV10 finite-difference Γ-point phonons with their ground state (4 atoms, 196 k-points): 21 s on 16 vCPUs (Intel Xeon).", "r²SCAN DFPT permittivity and Born charges with their ground state (4 atoms, 196 k-points, further k-points of its own for the field's response): 68 s on 4 vCPUs (Intel Xeon).", "Together these used 10 vCPU-minutes."]}}